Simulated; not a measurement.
{"formula": "LaBi5O9", "space_group": "Cm", "property": "lattice thermal conductivity", "of": {"temperature_K": 300}, "method": {"name": "harmonic phonons by finite displacements in r²SCAN+rVV10", "program": "Our DFT code for the forces and phonopy 4.13 for the interpolation, with our own scripts for the force constants and sums", "known_error": "In our tests of r²SCAN, 11 of 136 crystals with a measured structure had an imaginary mode, and in 7 crystals whose lowest mode was at 20i to 73i cm⁻¹, VASP's lay within 9 cm⁻¹ of it."}, "notes": ["Wavevectors q are in the reciprocal axes of the conventional cell.", "The vibrations are calculated without spin–orbit coupling, which can shift them with such heavy atoms.", "The remaining notes are on the crystal's structure and ground state.", "The gap in r²SCAN+rVV10 is typically 20 to 30% too narrow, by our tests."], "caution": "The crystal's structure or ground state is in some doubt; see the notes after the results.", "structure": {"cell": {"a": 18.473, "b": 3.961, "c": 6.846, "beta": 98.03}, "sites": [["La", "2a", 0, 0, 0], ["Bi", "2a", 0.1599, 0, 0.4016], ["Bi", "2a", 0.3272, 0, 0.0728], ["Bi", "2a", 0.4803, 0, 0.4946], ["Bi", "2a", 0.6643, 0, 0.8846], ["Bi", "2a", 0.8245, 0, 0.6166], ["O", "2a", 0.0476, 0, 0.3578], ["O", "2a", 0.1445, 0, 0.057], ["O", "2a", 0.2649, 0, 0.7663], ["O", "2a", 0.3588, 0, 0.4563], ["O", "2a", 0.4444, 0, 0.1355], ["O", "2a", 0.5501, 0, 0.8433], ["O", "2a", 0.6513, 0, 0.5548], ["O", "2a", 0.8562, 0, 0.9504], ["O", "2a", 0.9434, 0, 0.651]], "relaxed_in": "r²SCAN+rVV10", "starting_structure": "a calculated one from the Materials Project"}, "values": {"conductivity_W_per_m_K": null}, "ground_state": {"method": "r²SCAN+rVV10", "program": "our DFT code", "energy_above_hull_meV_per_atom": 73, "magnetic_order": "none"}, "notes_on_the_results": {"notes": ["No conductivity was calculated, since the Boltzmann equation needs every phonon to be real.", "There are imaginary modes at 6 of the 6 wavevectors that were calculated. The lowest calculated mode is 68i cm⁻¹ at q = (1/2, 1/2, 0). It has 52% of its kinetic energy on O and 47% on Bi. O moves furthest. So the crystal would distort at 0 K, unless zero-point motion prevents it. Heat can make such a structure stable, which harmonic phonons can't show.", "The remaining notes are on the crystal's structure and ground state.", "The crystal's relaxation moved far from the starting structure."]}, "run_times": {"this_property": ["Our DFT code, r²SCAN+rVV10 single point, 245 runs: from 12 s (15 atoms, 120 k-points) to 39 s (30 atoms, 60 k-points) on 16 vCPUs (AMD EPYC), summing to 1.8 h.", "Our DFT code, r²SCAN DFPT permittivity and Born charges with their ground state (15 atoms, 135 k-points, further k-points of its own for the field's response): 4 s on one H100 GPU.", "phonopy, phonon spectrum and thermal properties from given force constants (15 atoms): 7 s on 4 vCPUs (Intel Xeon).", "phonopy, phonon density of states from given force constants (15 atoms): 4 s on 4 vCPUs (Intel Xeon).", "Together these used 29 vCPU-hours and 4 s of an H100."]}}